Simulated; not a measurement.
{"material": "amorphous SiO₂/largely crystalline HfO₂ with an oxide layer of 50% Lu and 50% Ti", "family": "dipole layers between amorphous silica and largely crystalline hafnia", "design": {"dopant": "Lu", "codopant": "Ti", "share": 50}, "added_cations_1e14_per_cm2": {"Lu": 3.63, "Ti": 3.63}, "method": "Learned potentials made this structure. NEP89 quenched the two films, and PET-MAD relaxed them, and then, with every mass set to 25 u, melted the middle of the stack at 5000 K, held it at 3200 K for 4.5 ps, cooled it to 1400 K in 9 ps and then to 100 K, and relaxed it. r²SCAN at 500 eV (PAW, Γ point, dipole correction) then relaxed it for up to 12 steps, towards 0.12 eV/Å. Atoms tagged 0 stayed where the potentials put them, and those tagged 2 moved as one body. The undoped stacks' and crystalline oxides' values were calculated beforehand in the DFT code, with the same PAW files. A threshold shift is the vacuum step of a blank, which is the same stack with a layer of HfO₂, less this stack's.", "check_against_measurements": "This method missed its check: for six elements, differences between mean shifts were 0.32 V off, where 0.25 was allowed and predicting no change gives 0.44. That supports a large change's direction, and not its size. The other quantities are unchecked. No measured shift was compared for Lu. Measured with Ti alone, in other stacks: about +0.25 V for 1 nm of its oxide (Maeng et al., Applied Physics Letters 96, 082905, 2010).", "limits": "There is no silicon channel, gate metal or fixed charge, and the layer was put at the interface by hand. The potentials have no explicit long-range electrostatics. PET-MAD's energies favour large dipoles more than r²SCAN's do, so it probably exaggerates differences between layers. The slab's free faces can set its gap. The melt's height is fixed by an assumed volume for each oxide, which the added thickness mostly repeats.", "note": "This is one small glass. Its step scatters from glass to glass by 0.6 to 1.2 V, depending on the layer, so only the mean of many is a prediction. A state's shares are as the DFT code divides it among the atoms, and another division would give other shares.", "zero_of_the_shifts": "The blank only adds HfO₂ to HfO₂, which should shift nothing, yet its vacuum step lies 0.26 ± 0.05 V from that of the stack with no layer, for an unknown cause. So the zero of these shifts is unsure by about that much, and those from the blank were mostly more negative than the measured ones. This layer's mean shift is negative from the blank and positive from the stack with no layer, so the calculation doesn't show which way it moves a threshold.", "threshold_shift_of_all_cells_V": {"mean": -0.128, "standard_error": 0.069, "cells": 127, "mean_from_the_stack_with_no_layer": 0.135}, "r2SCAN": {"vacuum_step_hafnia_less_silica_eV": -1.789, "slab_gap_eV": 2.814, "highest_filled_state_shares": {"O": 0.93, "Si": 0.0, "Hf": 0.04, "Ti": 0.01, "Lu": 0.01}, "lowest_empty_state_shares": {"O": 0.19, "Si": 0.01, "Hf": 0.01, "Ti": 0.77, "Lu": 0.02}, "threshold_shift_V": 0.367, "largest_force_left_eV_per_angstrom": 0.082, "dopants": {"Lu": {"effective_coordination_number": 5.42, "oxygen_bond_angstrom": 2.203, "share_of_its_oxygens_on_Si": 0.62, "share_of_its_oxygens_on_Hf": 0.31}, "Ti": {"effective_coordination_number": 4.21, "oxygen_bond_angstrom": 1.875, "share_of_its_oxygens_on_Si": 0.42, "share_of_its_oxygens_on_Hf": 0.58}}, "Si_O_Si_bridges": 38, "oxygens_on_one_Si": 20, "O_O_bonds": 0}, "structure_from_the_learned_potentials": {"cell_angstrom": [10.5, 10.5, 29.0], "elements": "O O Si O O O O O O Si Si O Si Si Si O O O Si O O O Si O O O Si Si O O Si O O O Si O Si O O Si O O O O O Si O Si O Si Si O O Si Si Si O O O O O Si O O O O Si Si O O O O Hf Hf O Hf O O Hf O Hf O O Hf Hf O Hf O Hf O O O O O O Hf O O O O O Hf O Hf O O Hf Hf O O Hf O O O O O O O O O Hf O O O O Hf O O Hf Hf Hf O O Hf O Hf Hf O O O O O Hf O O O O O Ti O O Lu O O Lu O Lu O O O Ti Ti Ti O Lu O", "tags": "1000010001111101010001000001111010010001110111011001110010010001001010101112121211112221212222111111221111212121222121221211221211112222222211221111111111111111111111", "positions_angstrom": [[5.208, 4.475, 10.13], [2.27, 1.735, 8.381], [4.449, 5.534, 6.183], [8.019, 7.15, 5.191], [8.524, 3.012, 6.415], [10.167, 6.66, 10.52], [5.318, 6.712, 5.442], [0.569, 9.319, 8.631], [6.514, 10.289, 7.681], [2.826, 0.75, 9.59], [3.223, 7.016, 11.923], [5.733, 8.815, 9.66], [9.867, 4.785, 14.722], [0.237, 0.771, 11.469], [6.81, 8.898, 8.498], [4.289, 3.179, 12.192], [5.598, 1.404, 5.818], [8.323, 9.045, 9.125], [6.651, 0.181, 6.083], [6.735, 7.722, 7.388], [9.37, 0.597, 7.834], [9.982, 2.091, 10.862], [8.494, 4.187, 7.528], [1.124, 5.967, 8.306], [9.398, 8.479, 6.882], [2.342, 7.92, 7.16], [1.857, 1.486, 6.793], [9.967, 3.563, 10.112], [4.138, 1.213, 10.411], [2.431, 7.718, 13.096], [9.974, 0.221, 14.264], [7.057, 4.287, 8.228], [5.902, 4.873, 15.908], [2.818, 5.676, 6.089], [5.484, 4.293, 8.573], [9.586, 4.424, 13.192], [4.62, 2.615, 6.316], [8.17, 0.663, 5.646], [8.886, 5.684, 7.112], [5.922, 8.497, 11.224], [9.736, 9.992, 11.327], [4.113, 5.709, 12.266], [1.88, 10.378, 6.561], [4.446, 8.151, 11.725], [0.852, 4.365, 10.35], [1.0, 5.979, 9.948], [4.791, 5.529, 7.778], [4.836, 5.768, 16.778], [7.257, 7.558, 11.298], [1.972, 9.331, 7.794], [1.638, 6.504, 6.84], [8.629, 4.174, 10.768], [0.316, 1.014, 13.099], [5.082, 4.534, 11.763], [9.27, 1.555, 6.511], [6.573, 7.714, 5.769], [2.354, 6.643, 10.586], [0.367, 1.914, 6.234], [4.869, 4.063, 5.583], [6.593, 4.698, 12.349], [4.868, 2.918, 7.917], [9.285, 6.987, 6.229], [3.149, 9.836, 8.786], [6.371, 1.726, 11.998], [9.59, 3.572, 8.556], [6.321, 9.27, 5.296], [4.736, 1.651, 11.876], [9.541, 9.507, 8.138], [1.66, 0.588, 10.743], [3.066, 2.214, 5.996], [8.452, 0.036, 13.657], [0.346, 6.641, 5.838], [4.47, 3.962, 19.695], [8.171, 4.217, 19.531], [10.269, 0.273, 20.224], [3.113, 0.628, 22.272], [6.506, 0.684, 16.35], [8.362, 9.72, 21.793], [4.537, 9.318, 19.785], [6.611, 7.314, 23.807], [1.269, 9.62, 16.27], [0.087, 9.228, 14.525], [8.37, 5.744, 18.108], [6.419, 1.508, 18.208], [10.112, 5.875, 22.283], [3.108, 4.501, 23.757], [8.366, 3.211, 23.38], [2.598, 0.182, 15.409], [4.864, 8.462, 23.377], [2.587, 3.02, 19.595], [1.364, 6.992, 21.991], [4.861, 1.746, 21.986], [4.863, 6.994, 21.989], [3.11, 9.752, 23.74], [5.448, 9.261, 14.807], [9.835, 2.22, 17.298], [9.786, 8.326, 19.552], [0.544, 5.861, 14.976], [4.852, 5.133, 18.254], [6.582, 0.377, 20.056], [10.111, 7.314, 23.806], [3.113, 5.875, 22.283], [2.932, 8.254, 19.719], [1.204, 4.646, 19.58], [3.232, 0.356, 20.116], [8.524, 0.84, 18.223], [6.612, 5.878, 22.28], [2.787, 1.458, 18.351], [10.116, 2.061, 23.8], [5.309, 7.297, 16.921], [8.363, 8.465, 23.378], [4.337, 0.636, 13.075], [8.368, 4.47, 21.8], [1.367, 1.745, 21.981], [1.358, 9.717, 21.793], [7.7, 3.136, 17.459], [6.615, 9.757, 23.749], [1.531, 10.192, 18.183], [4.868, 9.718, 21.794], [10.117, 4.504, 23.758], [1.118, 9.158, 19.83], [3.113, 2.058, 23.807], [7.021, 5.891, 20.201], [8.507, 5.665, 15.18], [4.858, 4.468, 21.801], [4.862, 3.211, 23.382], [1.409, 5.661, 17.924], [6.613, 4.504, 23.751], [6.133, 9.059, 16.632], [8.46, 9.991, 19.674], [9.38, 7.611, 15.296], [3.043, 5.42, 20.239], [8.361, 6.994, 21.989], [10.114, 0.626, 22.274], [6.612, 2.064, 23.803], [1.363, 8.461, 23.378], [6.612, 0.628, 22.275], [3.115, 7.312, 23.809], [10.112, 9.755, 23.748], [8.364, 1.745, 21.987], [9.963, 5.703, 20.194], [6.482, 3.143, 19.732], [1.365, 3.21, 23.379], [1.363, 4.466, 21.798], [9.697, 3.572, 15.775], [8.938, 7.746, 13.224], [7.216, 8.464, 18.965], [9.979, 3.337, 19.067], [8.327, 6.979, 19.356], [0.22, 7.804, 16.742], [7.986, 8.591, 16.129], [3.475, 9.32, 14.062], [1.29, 2.243, 17.398], [2.58, 8.134, 15.942], [7.926, 3.038, 12.452], [6.575, 9.676, 12.156], [8.652, 6.022, 11.794], [4.933, 10.13, 18.053], [3.387, 5.623, 16.072], [7.287, 2.808, 14.548], [1.781, 6.466, 16.332], [7.47, 4.059, 15.825], [8.38, 9.116, 12.191], [4.572, 2.353, 18.147], [6.331, 0.647, 14.149], [10.106, 0.779, 15.775]]}, "structure_after_r2SCAN": {"cell_angstrom": [10.5, 10.5, 29.0], "elements": "O O Si O O O O O O Si Si O Si Si Si O O O Si O O O Si O O O Si Si O O Si O O O Si O Si O O Si O O O O O Si O Si O Si Si O O Si Si Si O O O O O Si O O O O Si Si O O O O Hf Hf O Hf O O Hf O Hf O O Hf Hf O Hf O Hf O O O O O O Hf O O O O O Hf O Hf O O Hf Hf O O Hf O O O O O O O O O Hf O O O O Hf O O Hf Hf Hf O O Hf O Hf Hf O O O O O Hf O O O O O Ti O O Lu O O Lu O Lu O O O Ti Ti Ti O Lu O", "tags": "1000010001111101010001000001111010010001110111011001110010010001001010101112121211112221212222111111221111212121222121221211221211112222222211221111111111111111111111", "positions_angstrom": [[5.21, 4.461, 10.132], [2.27, 1.735, 8.381], [4.449, 5.534, 6.183], [8.019, 7.15, 5.191], [8.524, 3.012, 6.415], [10.166, 6.585, 10.531], [5.318, 6.712, 5.442], [0.569, 9.319, 8.631], [6.514, 10.289, 7.681], [2.832, 0.746, 9.578], [3.227, 6.933, 11.909], [5.716, 8.787, 9.645], [9.878, 4.68, 14.694], [0.247, 0.723, 11.446], [6.81, 8.898, 8.498], [4.303, 3.128, 12.189], [5.598, 1.404, 5.818], [8.32, 9.049, 9.129], [6.651, 0.181, 6.083], [6.735, 7.722, 7.388], [9.37, 0.597, 7.834], [9.986, 2.031, 10.826], [8.494, 4.187, 7.528], [1.124, 5.967, 8.306], [9.398, 8.479, 6.882], [2.342, 7.92, 7.16], [1.857, 1.486, 6.793], [9.98, 3.518, 10.102], [4.152, 1.203, 10.38], [2.408, 7.615, 13.074], [9.971, 0.137, 14.213], [7.057, 4.287, 8.228], [5.908, 4.794, 15.85], [2.818, 5.676, 6.089], [5.484, 4.293, 8.573], [9.594, 4.32, 13.166], [4.62, 2.615, 6.316], [8.17, 0.663, 5.646], [8.886, 5.684, 7.112], [5.905, 8.438, 11.2], [9.771, 9.927, 11.296], [4.149, 5.659, 12.285], [1.88, 10.378, 6.561], [4.433, 8.094, 11.716], [0.873, 4.306, 10.331], [1.005, 5.925, 9.943], [4.791, 5.529, 7.778], [4.834, 5.665, 16.732], [7.232, 7.489, 11.253], [1.972, 9.331, 7.794], [1.638, 6.504, 6.84], [8.637, 4.108, 10.759], [0.312, 0.966, 13.075], [5.104, 4.479, 11.765], [9.27, 1.555, 6.511], [6.573, 7.714, 5.769], [2.374, 6.558, 10.572], [0.367, 1.914, 6.234], [4.869, 4.063, 5.583], [6.622, 4.614, 12.34], [4.868, 2.918, 7.917], [9.285, 6.987, 6.229], [3.149, 9.836, 8.786], [6.369, 1.656, 11.966], [9.59, 3.572, 8.556], [6.321, 9.27, 5.296], [4.738, 1.602, 11.852], [9.541, 9.507, 8.138], [1.682, 0.564, 10.743], [3.066, 2.214, 5.996], [8.458, -0.034, 13.587], [0.346, 6.641, 5.838], [4.436, 3.819, 19.614], [8.129, 4.069, 19.455], [10.24, 0.127, 20.148], [3.076, 0.454, 22.2], [6.504, 0.569, 16.291], [8.326, 9.545, 21.722], [4.506, 9.181, 19.707], [6.575, 7.14, 23.735], [1.261, 9.503, 16.21], [0.086, 9.144, 14.46], [8.356, 5.607, 18.018], [6.38, 1.37, 18.154], [10.076, 5.701, 22.212], [3.072, 4.327, 23.685], [8.329, 3.036, 23.308], [2.594, 0.084, 15.379], [4.827, 8.288, 23.306], [2.555, 2.874, 19.528], [1.327, 6.817, 21.919], [4.825, 1.572, 21.915], [4.826, 6.819, 21.917], [3.074, 9.578, 23.668], [5.454, 9.162, 14.735], [9.8, 2.092, 17.249], [9.768, 8.187, 19.477], [0.555, 5.754, 14.938], [4.866, 5.017, 18.202], [6.545, 0.211, 19.996], [10.074, 7.139, 23.734], [3.076, 5.7, 22.212], [2.902, 8.121, 19.642], [1.165, 4.49, 19.508], [3.202, 0.213, 20.043], [8.483, 0.709, 18.177], [6.575, 5.704, 22.209], [2.761, 1.332, 18.266], [10.08, 1.887, 23.728], [5.281, 7.2, 16.88], [8.326, 8.291, 23.306], [4.332, 0.569, 13.032], [8.331, 4.296, 21.729], [1.33, 1.571, 21.91], [1.322, 9.543, 21.721], [7.668, 3.021, 17.414], [6.578, 9.583, 23.678], [1.519, 10.072, 18.114], [4.832, 9.544, 21.722], [10.081, 4.329, 23.686], [1.091, 9.027, 19.747], [3.076, 1.884, 23.735], [7.01, 5.738, 20.124], [8.514, 5.567, 15.122], [4.822, 4.293, 21.729], [4.826, 3.036, 23.31], [1.378, 5.535, 17.871], [6.577, 4.33, 23.68], [6.119, 8.949, 16.558], [8.427, 9.842, 19.606], [9.379, 7.508, 15.235], [3.01, 5.263, 20.166], [8.325, 6.82, 21.917], [10.078, 0.452, 22.202], [6.576, 1.89, 23.731], [1.326, 8.287, 23.306], [6.576, 0.454, 22.203], [3.079, 7.137, 23.738], [10.076, 9.581, 23.677], [8.328, 1.571, 21.915], [9.924, 5.548, 20.125], [6.445, 2.989, 19.682], [1.329, 3.036, 23.308], [1.326, 4.292, 21.726], [9.688, 3.484, 15.76], [8.919, 7.682, 13.179], [7.205, 8.317, 18.883], [9.943, 3.196, 19.018], [8.317, 6.829, 19.272], [0.205, 7.71, 16.69], [7.97, 8.469, 16.049], [3.473, 9.231, 14.005], [1.251, 2.126, 17.343], [2.583, 8.026, 15.901], [7.954, 2.934, 12.42], [6.578, 9.609, 12.126], [8.619, 5.944, 11.792], [4.918, 10.02, 17.987], [3.382, 5.506, 16.039], [7.298, 2.699, 14.524], [1.784, 6.361, 16.29], [7.471, 3.962, 15.786], [8.387, 9.046, 12.13], [4.544, 2.24, 18.07], [6.335, 0.554, 14.09], [10.072, 0.681, 15.726]]}, "run_times": ["melt and quench of 2 cells with the learned potential PET-MAD, 64 runs (166 atoms): 2,174 to 5,168 s each on 4 vCPUs (AMD EPYC, Intel Xeon).", "r²SCAN relaxation, 128 runs (166 atoms): 127 to 1,199 s each on 16 vCPUs (AMD EPYC, Intel Xeon).", "HSE06 single point, 3 runs (166 atoms): 508 to 997 s each on 16 vCPUs (AMD EPYC, Intel Xeon)."]}